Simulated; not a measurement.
{"formula": "Bi12SiO20", "space_group": "I23", "property": "lattice thermal conductivity", "of": {"temperature_K": 600}, "method": {"name": "the phonons' Boltzmann equation with three-phonon, four-phonon and isotope scattering, and wave-like tunnelling between branches, on forces from r²SCAN", "program": "The DFT code, phono3py 4.13 and FourPhonon 1.3, with our own scripts for the force constants", "known_error": "In our tests near 300 K, some in PBEsol, crystals that were too anharmonic for this method or had imaginary modes came out at 0.3 to 4 times the measured value."}, "notes": ["The crystal is taken as perfectly ordered, and any mixing of its elements on one kind of site, as in a solid solution, would usually lower the conductivity, and greatly if their masses differ widely.", "Wavevectors q are in the reciprocal axes of the conventional cell.", "The vibrations are calculated without spin–orbit coupling, which can shift them with such heavy atoms.", "The remaining notes are on the crystal's structure and ground state.", "A crystal with this formula and space group has been made, but this one began from another, predicted structure, and needn't have the same arrangement of atoms.", "With spin–orbit coupling a gap in r²SCAN is usually too narrow, so it needn't be nearer the real one than the gap without."], "caution": "Some of these results are doubtful; see the notes after them.", "values": {"conductivity_W_per_m_K": null}, "structure": {"cell": {"a": 10.3}, "sites": [["Bi", "24f", 0.05, 0.1791, 0.3258], ["Si", "2a", 0, 0, 0], ["O", "8c", 0.092, 0.092, 0.092], ["O", "8c", 0.2388, 0.2388, 0.2388], ["O", "24f", 0.0081, 0.3665, 0.2525]], "relaxed_in": "r²SCAN", "starting_structure": "a calculated one from the Open Quantum Materials Database"}, "ground_state": {"method": "r²SCAN", "program": "dft", "energy_above_hull_meV_per_atom": 16, "magnetic_order": "none"}, "notes_on_the_results": {"notes": ["The conductivity isn't settled, since at 600 K the calculated widths of its phonons are on average 12.3% of their frequencies, and we trust this perturbation theory only up to 8%. The fitted force constants give no imaginary phonon.", "The solution itself came to 0.73 W/(m K), as a mean over directions. That and the figures below may be far off, and count as no values. In our tests, crystals that were too anharmonic mostly came out at 0.4 to 0.9 times their measured conductivities, but CuI at 4 times. The force constants were fitted to the forces in 44 randomly displaced supercells, with Born charges found by perturbation theory with r²SCAN.", "The heat capacity is 2.36 MJ/(m³ K). In displacements as large as classical thermal motion's, the cubic forces are 20% of the harmonic ones. The strongest bonds set that figure, which says little of a loosely held atom. Over all the modes, most of which carry little heat, the phonons' widths are on average 12.3% of their frequencies. Four-phonon collisions make 35% of the scattering of those that carry the heat.", "Half of the heat is carried by phonons below 30 cm⁻¹, and nine tenths below 380, in a spectrum that reaches 881 and whose widest gap runs from 623 to 836. Half is carried by free paths of over 1.7 nm, in modes that hold 0.77% of the heat capacity. Half is carried by phonons that are faster than 1.3 km/s, and half by those that live longer than 1.8 ps. These medians follow whichever modes still carry the heat, so more scattering can raise them.", "By frequency, in steps of 100 cm⁻¹ from zero, the shares of the heat are 71, 9, 4, 6, 3 and 5%, with 1% above 600. By branch, counted from the lowest at each wavevector, the first 6 carry 17, 24, 12, 4, 1 and 1%, and the other 93 together 42%.", "These are the 8 modes with the largest shares of the heat on this mesh of 125 wavevectors, each with its number of equivalent wavevectors, its frequency, speed and lifetime, and their joint share: branch 2 at q = (1/5, 1/5, 0), ×12, 17 cm⁻¹, 1.7 km/s, 5.1 ps, 13.4%; branch 3 at q = (1/5, 1/5, 0), ×12, 28 cm⁻¹, 2.6 km/s, 1.8 ps, 11.5%; branch 1 at q = (1/5, 1/5, 0), ×12, 15 cm⁻¹, 1.5 km/s, 5.3 ps, 10.7%; branch 2 at q = (2/5, 1/5, 1/5), ×24, 26 cm⁻¹, 1.2 km/s, 2.4 ps, 5.0%; branch 4 at q = (2/5, 0, 0), ×6, 37 cm⁻¹, 1.8 km/s, 2.4 ps, 3.0%; branch 1 at q = (2/5, 0, 0), ×6, 21 cm⁻¹, 1.4 km/s, 3.6 ps, 2.5%; branch 2 at q = (2/5, 0, 0), ×6, 23 cm⁻¹, 1.3 km/s, 4.3 ps, 2.5%; branch 2 at q = (2/5, 2/5, 0), ×12, 31 cm⁻¹, 1.2 km/s, 2.3 ps, 1.9%. The modes nearest Γ also stand for the longer waves that the mesh misses, so their shares, and those of the lowest frequencies, depend on the mesh. The four-phonon rates are sampled at random, so the lifetime and share of a mode that is scattered mostly that way can be far off.", "It would be 13% higher without four-phonon scattering, the same with one isotope of each element, and the same by relaxation times, which treat every collision as resisting the flow. Tunnelling between modes gives 80% of it, or 0.59 W/(m K), which is left out of the shares of the heat above. Our own correction for the longest sound waves, which phono3py's mesh samples poorly, gives 3% of the conductivity. In grains of 100 nm, whose walls scatter every phonon, it is 0.73 W/(m K), or 100% as much. That includes 0.59 W/(m K) of tunnelling, which was calculated again with the walls' scattering added to the modes' widths. Of the heat in those grains, tunnelling aside, half is carried below 31 cm⁻¹ and nine tenths below 382, and the lowest three branches carry 51%. Tunnelling isn't calculated again for the mean values without four-phonon scattering and with one isotope of each element, but is held at 0.59 W/(m K).", "By the fitted force constants, the lowest optical mode at Γ is 33 cm⁻¹, with 92% of its kinetic energy on Bi; and the lowest mode of the waves that double the cell, at N, is 28 cm⁻¹, moving the atoms mostly across the wavevector, with 95% of its kinetic energy on Bi. Under 40 cm⁻¹ the fit can be off by tens of cm⁻¹, and can hide a weak instability. A mode can be low because its atoms are heavy, so these shares needn't show which atom is held most loosely.", "At 600 K its phonons are strongly damped. Heat then also shifts their frequencies, which is left out, and can change the value by a third or more.", "A separate calculation of its harmonic spectrum, by frozen waves, found no imaginary mode at its own wavevectors.", "The remaining notes are on the crystal's structure and ground state.", "The crystal lies 16 meV per atom above another structure of this formula, a measured one (COD 1533225) in space group I23 too but with its atoms arranged differently.", "The ground state's band edges weren't searched for again with spin–orbit coupling, so its gap with that may be too wide.", "Without spin–orbit coupling, a wide gap in r²SCAN of an oxide of Bi is typically within about 10% of the measured edge of absorption."]}, "run_times": {"this_property": ["Drawing of randomly displaced supercells: 3 s on 4 vCPUs (Intel Xeon).", "r²SCAN single point, 48 runs: from 15 s (99 atoms, 2 k-points) to 80 s (165 atoms, 4 k-points) on 16 vCPUs (AMD EPYC), summing to 29 min.", "r²SCAN DFPT permittivity and Born charges with their ground state (33 atoms, 3×3×3 k-mesh, further k-points of its own for the field's response): 42 s on 16 vCPUs (AMD EPYC).", "phono3py and FourPhonon, phonon Boltzmann transport with three-phonon scattering and randomly sampled four-phonon processes, after a fit of force constants to given forces (33 atoms, 125 three-phonon q-points): 2.1 min on 16 vCPUs (Intel Xeon).", "Together these used 8.4 vCPU-hours."]}}